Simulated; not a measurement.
{"formula": "Sr3Pt4Ga2", "space_group": "C2/m", "property": "optical response and colour of a metal", "method": {"name": "r²SCAN", "program": "our DFT code", "known_error": "In our tests on 21 metals, its reflectance near 633 nm missed the measured one by 4 percentage points in the median, but by 19 to 28 in copper, TiN and AuAl₂, and in an earlier test by 38 in VN."}, "notes": ["The spectrum is that of independent particles, without local fields or spin–orbit coupling. The free electrons' damping isn't calculated, but taken as 0.1 eV. The transitions between bands are smeared by 0.1 eV, and their lifetimes, which would smooth peaks and dips, are left out.", "A reflectance is a flat surface's at normal incidence, and the colour is that of its mirror reflection in daylight. They and ε are means over polarisations. The film is free-standing and has that mean ε, and the sunlight is AM1.5G. The sphere is far smaller than the wavelength, and a value for a range is a mean over photon energy.", "The lowest plasmon is taken as the first energy at which ε₁ rises through zero with an ε₂ under 2, or under 5 if that zero is sharp. The strongest peak of energy loss can lie far higher. Over 8 eV ε₁ often grazes zero, so the plasmon can be many eV wide, and another zero could have counted. Its energy hasn't been tested against measurement."], "structure": {"cell": {"a": 11.259, "b": 4.39, "c": 8.708, "beta": 108.72}, "sites": [["Sr", "2a", 0, 0, 0], ["Sr", "4i", 0.3747, 0, 0.3018], ["Pt", "4i", 0.1048, 0, 0.4264], ["Pt", "4i", 0.2812, 0, 0.9231], ["Ga", "4i", 0.3244, 0, 0.6611]], "relaxed_in": "r²SCAN", "starting_structure": "a calculated one from the Alexandria database"}, "values": {"unscreened_plasma_energy_of_free_electrons_eV": 3.44, "least_unscreened_plasma_energy_over_polarisations_eV": 2.46, "polarisation_of_plasmon_and_onset": "in the direction in which the crystal conducts best", "lowest_plasmon_eV": 11.87, "interband_onset_eV": null, "reflectance_percent": {"450 nm": 49, "550 nm": 49, "633 nm": 50, "650 nm": 49}, "permittivity_at_633_nm": {"ε1": -0.28, "ε2": 15}, "interband_ε2": {"0.5 eV": 79, "0.75 eV": 39, "1 eV": 23, "1.25 eV": 19, "1.5 eV": 15, "2 eV": 15, "3 eV": 11, "5 eV": 5.1}, "plasmonic_quality_−ε1/ε2_at_633_nm": 0.02, "colour_CIELAB": {"L*": 76, "a*": 1, "b*": 1, "C*": 1}, "sunlight_absorbed_by_an_opaque_piece_percent": 45, "daylight_through_a_10_nm_film_percent": 33, "width_of_hyperbolic_range_eV": 0.0, "absorption_of_a_small_sphere_in_water_um2_per_um3": {"400 to 700 nm": 19, "700 to 1350 nm": 7.4}, "mean_interband_ε2_from_800_to_2500_nm": 31}, "ground_state": {"method": "r²SCAN", "program": "our DFT code", "energy_above_hull_meV_per_atom": 46, "magnetic_order": "none"}, "repeats": [{"of": "a metal's optical spectrum", "report": ["Where the record gives no value, any figure that this repeat has for it isn't a value either.", "Optical spectrum by independent particles, in VASP with r²SCAN, on the structure that r²SCAN relaxed in our DFT code, without local fields or spin–orbit coupling. It takes from our DFT code what the highest bands add to ε₁. The free electrons' damping isn't calculated, but taken as 0.1 eV. VASP smears the transitions by 0.25 eV, against 0.1 in our DFT code, so more of the lowest ones' absorption can show at 0.5 eV.", "The free electrons' plasma energy is 3.65 eV (4.4 along b, 3.8 at 35° from c and 2.6 at 54° from a). The plasmon is given for light polarised in the direction in which the crystal conducts best. That polarisation's ε₁ first rises through zero at 6.85 eV, but with an ε₂ of 2.3 that is too damped to count as a plasmon. With such a loss a zero counts only if its width is under a fifth of its energy, and this one's width is 4.36 eV. The lowest zero that is sharp, or has little loss, is the plasmon at 11.83 eV.", "The transitions between bands give a mean ε₂ of 70 at 0.5 eV, 26 at 1 eV, 14 at 2 eV, 11 at 3 eV and 5.1 at 5 eV. For light polarised in the direction in which the crystal conducts best, their ε₂ is already over 1 at 0.3 eV, the lowest energy that is looked at, so no onset is given. A clear window, in which it stays under 1 just above the plasmon, is looked for only where the plasmon lies under 5 eV.", "At 633 nm (1.96 eV) the mean ε is −0.96 + 14i, so that −ε₁/ε₂ is 0.07, and a flat surface reflects 50%, as a mean over polarisations. By axis, ε is −6.6 + 18i at 24° from c, −2.5 + 14i along b and 6.2 + 11i at 43° from a. With the polarisation, the reflectance runs from 38 to 60%, a contrast of 22 points.", "It reflects 48% at 450 nm, 49% at 550 nm and 50% at 650 nm. In daylight that is a lightness L* of 76, with a* = 0 (red is positive and green negative) and b* = 1 (yellow is positive and blue negative), for a chroma of 1.", "An opaque piece absorbs 44% of sunlight (AM1.5G), and a free film 10 nm thick, with its ε averaged over directions, would pass 33% of daylight.", "A sphere of it in water, far smaller than the wavelength, has a cross-section for absorption, in μm² for each μm³, of 19 from 400 to 700 nm and 7.1 from 700 to 1350 nm, as means over photon energy. It has no strong, clear peak between 0.5 and 5 eV, but rises to 96 by 5 eV. The sphere's plasmon needs ε₁ near −3.5 and a small ε₂.", "From 800 to 2500 nm the transitions between bands give a mean ε₂ of 32. Within that range their ε₂ is 70 at 0.5 eV, 44 at 0.75 eV, 26 at 1 eV, 19 at 1.25 eV and 16 at 1.5 eV.", "From 1.02 eV to 3.51 eV, ε₁ is negative for one polarisation and positive for another, and that is the widest of several such stretches. But to count as hyperbolic it has to be larger in size than ε₂ in both, and no such range is 0.05 eV wide. Within that stretch it comes nearest at 1.66 eV, where ε is −6.8 + 14i along b and 4.7 + 9.7i at 42° from a.", "These values are from the mean of the spectra on several k-meshes, whose plasma energies are 3.6, 3.6 and 3.7 eV."]}], "notes_on_the_results": {"notes": ["The free electrons' plasma energy is 3.44 eV (4.1 along b, 3.5 at 30° from c and 2.5 at 48° from a). The plasmon is given for light polarised in the direction in which the crystal conducts best. That polarisation's ε₁ first rises through zero at 6.77 eV, but with an ε₂ of 2.3 that is too damped to count as a plasmon. With such a loss a zero counts only if its width is under a fifth of its energy, and this one's width is 4.67 eV. The lowest zero that is sharp, or has little loss, is the plasmon at 11.87 eV.", "For light polarised in the direction in which the crystal conducts best, the ε₂ of the transitions between bands is already over 1 at 0.3 eV, the lowest energy that is looked at, so no onset is given. A clear window, in which it stays under 1 just above the plasmon, is looked for only where the plasmon lies under 5 eV.", "At 633 nm, by axis, ε is −6.6 + 19i at 23° from c, −0.93 + 15i along b and 6.7 + 11i at 42° from a. Depending on the polarisation, the reflectance runs from 38 to 60%, a contrast of 22 points.", "The absorption of a small sphere of it in water has no strong, clear peak between 0.5 and 5 eV, but rises to 96 μm² per μm³ by 5 eV. The sphere's plasmon needs ε₁ near −3.5 and a small ε₂.", "From 1.15 eV to 3.38 eV, ε₁ is negative for one polarisation and positive for another, and that is the widest of several such stretches. But to count as hyperbolic it has to be larger in size than ε₂ in both, and no such range is 0.05 eV wide. Within that stretch it comes nearest at 2.16 eV, where ε is −7.8 + 14i at 30° from c and 6.0 + 11i at 49° from a.", "The remaining notes are on the crystal's structure and ground state.", "Another structure of this formula, one from Alexandria in space group C2/m too but with its atoms arranged differently, lies 17 meV per atom below the crystal."]}, "run_times": {"this_property": ["Our DFT code, r²SCAN single point with independent-particle optics (9 atoms, 375 k-points, 159 bands, k·p interpolation between the k-points): 62 s on 16 vCPUs (Intel Xeon)."]}}